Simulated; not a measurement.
{"formula": "CoP2", "space_group": "P2_1/c", "property": "the paramagnet's gap, local moments and mass enhancement, from its d electrons' repulsion", "method": {"name": "DFT+DMFT, starting from the crystal as relaxed in r²SCAN", "program": "w2dynamics 1.1.5; Quantum ESPRESSO 7.5; TRIQS 4.0.2", "settings": {"double_counting": "fixed", "kelvin": 600, "anion_u": true}, "run_in": "r²SCAN+DMFT at 600 K with a fixed double counting", "by_quantity": ["band gap: r²SCAN+DMFT at 600 K with a fixed double counting, paramagnetic"], "in_general": "Dynamical mean-field theory solves open d shells' density–density repulsion by quantum Monte Carlo, without magnetic order, spin–orbit coupling or correlations between atoms. It starts from DFT, with a fixed U lowering anions' p levels. U is from linear response (±0.5 eV), and J 70% of the atom's. Gaps are mostly within 1 eV of measurement (Fe₂O₃'s is nearly doubled), γ within about threefold. Some Mott insulators stay metallic. Its bands are r²SCAN's, or PBEsol's if that loop fails, lets a d count run away or loses a high spin. In our tests its gaps on r²SCAN's and PBEsol's bands differed by up to about 0.8 eV, either way. On r²SCAN's its γ was lower in 9 of 10 metals, typically by 15%, and so further below measurement in 8. On r²SCAN's bands over a third of the high-spin oxides of Mn, Fe and Co didn't settle, and so got no values. On PBEsol's, the fluoride MnF₂'s gap is 2 to 4 eV too narrow. Quantum ESPRESSO gives the bands and U. TRIQS gives the orbitals and lattice sums, and w2dynamics the Monte Carlo, which TRIQS repeats. Our own scripts run the loop, fit the self-energy, and derive gaps, masses and γ.", "caveats": ["A broad band may give none, though it holds many states. The gap is found from a self-energy that is continued from imaginary frequencies, so gaps that differ by under about 0.4 eV may differ only by noise.", "Hund's coupling, the double counting and the use of a U on anions were chosen here to suit measured gaps, masses and heat capacities, perhaps including this crystal's."]}, "notes": ["DFT+DMFT of the paramagnet at 600 K, by w2dynamics and TRIQS on Quantum ESPRESSO's r²SCAN bands without spin (with a GGA's pseudopotentials). The p levels are lowered by a fixed U, from linear response in other compounds: 2 eV on P. The d shells have U from linear response in PBEsol and J at 70% of the free atom's: 8.0 and 0.88 eV for Co. The double counting is fixed at the bands' own d counts, which holds the shells near those, in place of the density's feedback."], "structure": {"cell": {"a": 5.519, "b": 5.523, "c": 5.586, "beta": 114.34}, "sites": [["Co", "4e", 0.2279, 0.0019, 0.2123], ["P", "4e", 0.1607, 0.1279, 0.8187], ["P", "4e", 0.3424, 0.6262, 0.1327]], "relaxed_in": "r²SCAN", "starting_structure": "a measured one from the Crystallography Open Database"}, "values": {"paramagnet's_state_by_DMFT_(insulator_semimetal_bad_metal_damped_metal_or_Fermi_liquid)": "insulator", "paramagnet's_gap_by_DMFT_in_eV": 0.4, "magnetic_ions'_share_of_the_states_at_the_poorer_edge_of_the_gap_by_DMFT_taken_as_0_if_there_is_no_gap_or_a_wide_band_sets_it_in_%": 0, "mass_enhancement_by_DMFT": null, "electronic_heat_capacity_coefficient_γ_by_DMFT_per_formula_unit_in_mJ/(mol_K²)": null, "paramagnet's_largest_lasting_local_moment_along_one_axis_by_DMFT_in_μB": 0, "largest_instantaneous_local_moment_along_one_axis_by_DMFT_in_μB": 1.3}, "notes_on_the_results": {"notes": ["The paramagnet is an insulator, with a gap of 0.4 eV, where the bands have a gap of 0.6 eV. In their nearest 0.5 eV, the main bodies of states are 38% Co d on the filled side and 47% Co d on the empty one. They begin 0.3 eV further apart than the gap's edges, so the few states that set it may be of another kind.", "Co's d shell holds 8.10 electrons with its share of the bonds (8.05 in the bands), and that number fluctuates by ±0.80. Electrons in each orbital: eg 1.33; eg 1.39; t₂g 1.85; t₂g 1.84; t₂g 1.70.", "Co's moment is 1.30 μB at any instant, as a root mean square along one axis, and 0.00 μB of that lasts rather than being screened. Its d states peak at about −2.0 and +1.5 eV from the middle of the gap. Peaks that lie over 1 eV away are rough, and may merge. A broad band may give none, though it holds many states. The gap is found from a self-energy that is continued from imaginary frequencies, so gaps that differ by under about 0.4 eV may differ only by noise."], "on_the_method": {"caveats": ["In their nearest 0.5 eV, the main bodies of states are 38% Co d on the filled side and 47% Co d on the empty one. They begin 0.3 eV further apart than the gap's edges, so the few states that set it may be of another kind."]}}, "run_times": {"this_calculation": ["Quantum ESPRESSO, DFPT@PBEsol linear-response Hubbard U with its ground state (12 atoms, 1 perturbed atom, coarse k- and q-meshes): 17 min on 16 vCPUs (Intel Xeon)."]}}